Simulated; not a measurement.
{"material": "amorphous SiO₂/largely crystalline HfO₂ with an oxide layer of Po", "family": "dipole layers between amorphous silica and largely crystalline hafnia", "design": {"dopant": "Po", "codopant": null, "share": 50}, "added_cations_1e14_per_cm2": {"Po": 7.26}, "method": "Learned potentials made this structure. NEP89 quenched the two films, and PET-MAD relaxed them, and then, with every mass set to 25 u, melted the middle of the stack at 5000 K, held it at 3200 K for 4.5 ps, cooled it to 1400 K in 9 ps and then to 100 K, and relaxed it. r²SCAN at 500 eV (PAW, Γ point, dipole correction) then relaxed it for up to 12 steps, towards 0.12 eV/Å. Atoms tagged 0 stayed where the potentials put them, and those tagged 2 moved as one body. The undoped stacks' and crystalline oxides' values were calculated beforehand in the DFT code, with the same PAW files. A threshold shift is the vacuum step of a blank, which is the same stack with a layer of HfO₂, less this stack's.", "check_against_measurements": "This method missed its check: for six elements, differences between mean shifts were 0.32 V off, where 0.25 was allowed and predicting no change gives 0.44. That supports a large change's direction, and not its size. The other quantities are unchecked. No measured shift was compared for Po.", "limits": "There is no silicon channel, gate metal or fixed charge, and the layer was put at the interface by hand. The potentials have no explicit long-range electrostatics. PET-MAD's energies favour large dipoles more than r²SCAN's do, so it probably exaggerates differences between layers. The slab's free faces can set its gap. The melt's height is fixed by an assumed volume for each oxide, which the added thickness mostly repeats.", "note": "This is one small glass. Its step scatters from glass to glass by 0.6 to 1.2 V, depending on the layer, so only the mean of many is a prediction. A state's shares are as the DFT code divides it among the atoms, and another division would give other shares.", "zero_of_the_shifts": "The blank only adds HfO₂ to HfO₂, which should shift nothing, yet its vacuum step lies 0.26 ± 0.05 V from that of the stack with no layer, for an unknown cause. So the zero of these shifts is unsure by about that much, and those from the blank were mostly more negative than the measured ones.", "threshold_shift_of_all_cells_V": {"mean": -0.785, "standard_error": 0.059, "cells": 126, "mean_from_the_stack_with_no_layer": -0.517}, "r2SCAN": {"vacuum_step_hafnia_less_silica_eV": -0.584, "slab_gap_eV": 2.716, "highest_filled_state_shares": {"Si": 0.0, "O": 0.95, "Hf": 0.04, "Po": 0.0}, "lowest_empty_state_shares": {"Si": 0.01, "O": 0.46, "Hf": 0.08, "Po": 0.46}, "threshold_shift_V": -1.438, "largest_force_left_eV_per_angstrom": 0.544, "dopants": {"Po": {"effective_coordination_number": 4.21, "oxygen_bond_angstrom": 2.142, "share_of_its_oxygens_on_Si": 0.37, "share_of_its_oxygens_on_Hf": 0.63}}, "Si_O_Si_bridges": 40, "oxygens_on_one_Si": 16, "O_O_bonds": 0}, "structure_from_the_learned_potentials": {"cell_angstrom": [10.5, 10.5, 30.0], "elements": "Si O Si O Si O Si Si O O O Si O Si O O O Si O O O O Si O Si O O O O Si O O O O O O Si Si Si Si Si O O O O O Si O O O O O O O O O Si O O O Si Si O O O Si O Si O O Si Si O O Hf Hf O O Hf O Hf O O O O Hf Hf O Hf O Hf O O Hf O O O O O Hf O Hf O O O O Hf O O O O Hf O O Hf O O Hf Hf O O Hf O Hf Hf O Hf O O O Hf O O O Hf O O O O O O Hf Hf O O O O O O O O Po Po O O Po Po O Po O O O O O Po O Po Po", "tags": "010100001111110111111101100110010010111010000111100000100001010011010010121221122121122112221112211121211111221211112211122212121221221222121222111111111111111111111111", "positions_angstrom": [[3.743, 9.258, 7.424], [5.037, 7.868, 13.341], [0.996, 9.025, 6.582], [3.746, 9.064, 15.365], [5.669, 6.847, 7.59], [3.729, 0.395, 7.637], [1.188, 6.043, 6.263], [9.689, 3.949, 6.031], [6.703, 8.383, 15.727], [0.678, 8.673, 15.571], [4.555, 2.254, 13.165], [8.719, 1.063, 9.471], [1.685, 6.942, 10.047], [1.778, 5.384, 10.55], [6.398, 7.084, 9.015], [2.194, 7.861, 20.312], [9.92, 9.031, 18.056], [0.742, 8.697, 17.184], [0.38, 4.678, 10.04], [8.546, 10.159, 10.279], [7.562, 3.306, 12.479], [3.257, 2.08, 10.866], [3.985, 4.706, 6.384], [8.921, 1.268, 13.162], [4.001, 1.201, 12.045], [5.349, 4.508, 5.458], [6.988, 3.467, 7.292], [9.002, 2.182, 10.588], [5.814, 5.081, 13.056], [10.188, 5.199, 8.697], [9.614, 4.097, 7.659], [8.898, 1.097, 18.366], [8.946, 6.193, 8.982], [3.477, 3.138, 6.623], [4.952, 4.036, 15.429], [4.702, 2.614, 8.704], [6.471, 4.313, 11.806], [10.13, 8.907, 14.365], [4.042, 3.244, 10.057], [4.295, 1.884, 7.32], [8.95, 2.519, 12.163], [2.595, 9.152, 6.274], [4.532, 5.652, 7.634], [8.241, 4.316, 5.326], [0.747, 9.041, 8.193], [3.038, 4.535, 9.928], [3.671, 7.946, 14.206], [7.839, 7.552, 11.104], [9.362, 7.539, 13.997], [8.18, 1.117, 6.288], [0.695, 7.567, 5.916], [9.844, 1.242, 8.297], [0.072, 10.287, 6.094], [0.232, 5.026, 5.445], [0.413, 9.62, 13.131], [2.716, 5.594, 5.859], [6.854, 4.629, 6.141], [5.634, 1.477, 6.507], [7.288, 1.22, 8.699], [5.317, 3.646, 10.928], [9.772, 1.103, 6.646], [9.116, 1.022, 14.752], [5.046, 8.304, 7.087], [3.22, 8.6, 8.817], [7.327, 5.101, 10.676], [7.651, 6.475, 9.923], [6.85, 6.189, 6.65], [1.727, 8.461, 9.457], [0.929, 5.877, 7.874], [10.278, 2.436, 5.847], [1.841, 9.482, 12.382], [7.044, 1.832, 7.202], [0.252, 3.762, 17.886], [3.077, 3.105, 22.661], [0.962, 3.116, 16.042], [1.828, 6.597, 24.248], [5.931, 4.852, 24.671], [0.897, 2.854, 20.247], [2.569, 9.776, 20.577], [0.682, 4.848, 24.674], [1.829, 3.099, 24.248], [7.169, 5.793, 16.472], [8.326, 3.099, 22.662], [4.71, 1.287, 21.119], [5.263, 0.413, 11.438], [9.74, 8.347, 23.143], [7.078, 3.1, 24.248], [4.172, 3.18, 18.852], [4.07, 9.609, 17.235], [0.684, 8.348, 24.668], [4.491, 8.351, 23.143], [5.605, 10.101, 22.858], [7.125, 4.123, 20.359], [2.788, 6.373, 16.977], [2.716, 4.448, 16.955], [0.683, 1.35, 24.67], [8.325, 6.602, 22.661], [7.572, 9.356, 20.137], [9.033, 9.932, 14.978], [2.104, 3.563, 18.876], [3.124, 4.853, 24.62], [7.636, 5.954, 20.687], [0.354, 6.596, 22.858], [2.574, 5.562, 19.198], [3.915, 10.266, 19.212], [9.896, 8.227, 20.926], [5.783, 10.17, 20.176], [9.451, 4.182, 15.222], [0.356, 3.1, 22.857], [3.075, 10.099, 22.66], [8.698, 6.518, 19.061], [9.741, 4.848, 23.144], [4.58, 4.923, 20.999], [2.236, 2.083, 17.458], [6.983, 1.068, 17.46], [0.904, 10.46, 20.05], [8.375, 1.353, 24.619], [1.827, 10.098, 24.245], [9.439, 10.063, 19.8], [6.1, 6.694, 19.527], [6.516, 3.066, 17.216], [9.741, 1.35, 23.144], [5.933, 1.35, 24.673], [7.077, 6.6, 24.246], [5.416, 3.066, 20.4], [3.125, 8.35, 24.618], [4.02, 6.699, 20.094], [3.125, 1.351, 24.613], [4.955, 0.912, 16.698], [8.372, 4.851, 24.616], [4.491, 4.851, 23.144], [6.424, 1.508, 19.362], [8.376, 8.35, 24.62], [8.325, 10.101, 22.662], [4.107, 2.713, 16.778], [5.604, 3.1, 22.859], [3.076, 6.6, 22.661], [5.934, 8.352, 24.67], [1.375, 4.682, 14.708], [0.352, 10.099, 22.858], [0.991, 7.072, 17.503], [4.493, 1.35, 23.142], [7.079, 10.1, 24.249], [5.604, 6.602, 22.856], [4.142, 7.479, 17.984], [4.594, 8.522, 21.006], [0.007, 1.577, 15.323], [9.311, 1.289, 20.966], [9.611, 5.119, 20.974], [2.835, 0.232, 12.625], [2.092, 9.449, 17.593], [10.45, 5.199, 13.437], [3.725, 4.055, 13.792], [1.758, 5.321, 12.161], [2.82, 2.647, 15.1], [7.134, 7.485, 17.679], [7.023, 7.546, 13.906], [3.369, 6.566, 15.05], [7.299, 3.96, 15.488], [10.263, 3.385, 12.515], [6.115, 9.656, 18.051], [7.226, 9.377, 12.931], [7.855, 1.642, 15.609], [1.544, 9.375, 10.776], [9.455, 2.874, 19.638], [2.527, 8.175, 13.064], [0.259, 6.696, 19.868], [6.72, 9.413, 10.982]]}, "structure_after_r2SCAN": {"cell_angstrom": [10.5, 10.5, 30.0], "elements": "Si O Si O Si O Si Si O O O Si O Si O O O Si O O O O Si O Si O O O O Si O O O O O O Si Si Si Si Si O O O O O Si O O O O O O O O O Si O O O Si Si O O O Si O Si O O Si Si O O Hf Hf O O Hf O Hf O O O O Hf Hf O Hf O Hf O O Hf O O O O O Hf O Hf O O O O Hf O O O O Hf O O Hf O O Hf Hf O O Hf O Hf Hf O Hf O O O Hf O O O Hf O O O O O O Hf Hf O O O O O O O O Po Po O O Po Po O Po O O O O O Po O Po Po", "tags": "010100001111110111111101100110010010111010000111100000100001010011010010121221122121122112221112211121211111221211112211122212121221221222121222111111111111111111111111", "positions_angstrom": [[3.743, 9.258, 7.424], [5.121, 7.908, 13.036], [0.996, 9.025, 6.582], [4.022, 9.401, 14.952], [5.669, 6.847, 7.59], [3.729, 0.395, 7.637], [1.188, 6.043, 6.263], [9.689, 3.949, 6.031], [6.467, 8.459, 15.771], [0.857, 8.598, 15.409], [4.644, 2.277, 13.048], [8.725, 1.109, 9.479], [1.664, 6.981, 10.066], [1.806, 5.406, 10.503], [6.398, 7.084, 9.015], [2.665, 8.002, 20.093], [10.376, 9.163, 17.886], [1.144, 8.728, 16.996], [0.388, 4.712, 10.047], [8.538, 10.251, 10.352], [7.501, 3.208, 12.388], [3.25, 2.173, 10.841], [3.985, 4.706, 6.384], [9.171, 1.362, 13.056], [3.961, 1.233, 11.992], [5.349, 4.508, 5.458], [6.988, 3.467, 7.292], [9.067, 2.288, 10.52], [5.974, 5.161, 13.025], [10.188, 5.199, 8.697], [9.614, 4.097, 7.659], [9.304, 1.202, 18.18], [8.946, 6.193, 8.982], [3.477, 3.138, 6.623], [5.255, 4.004, 15.292], [4.702, 2.614, 8.704], [6.515, 4.341, 11.757], [10.171, 8.932, 14.354], [4.028, 3.315, 10.008], [4.295, 1.884, 7.32], [8.995, 2.639, 12.093], [2.595, 9.152, 6.274], [4.532, 5.652, 7.634], [8.241, 4.316, 5.326], [0.747, 9.041, 8.193], [3.013, 4.571, 9.77], [3.807, 8.139, 13.983], [7.851, 7.574, 11.095], [9.292, 7.603, 14.13], [8.18, 1.117, 6.288], [0.695, 7.567, 5.916], [9.844, 1.242, 8.297], [0.072, 10.287, 6.094], [0.232, 5.026, 5.445], [0.362, 9.567, 13.034], [2.716, 5.594, 5.859], [6.854, 4.629, 6.141], [5.634, 1.477, 6.507], [7.288, 1.22, 8.699], [5.241, 3.843, 10.911], [9.772, 1.103, 6.646], [9.377, 1.153, 14.644], [5.046, 8.304, 7.087], [3.22, 8.6, 8.817], [7.403, 5.095, 10.647], [7.662, 6.497, 9.917], [6.85, 6.189, 6.65], [1.724, 8.485, 9.445], [0.929, 5.877, 7.874], [10.278, 2.436, 5.847], [1.809, 9.568, 12.308], [7.044, 1.832, 7.202], [0.651, 3.942, 17.787], [3.573, 3.168, 22.423], [1.26, 3.193, 15.964], [2.324, 6.659, 24.009], [6.427, 4.914, 24.433], [1.297, 2.97, 20.116], [3.095, 9.941, 20.315], [1.177, 4.91, 24.436], [2.324, 3.162, 24.009], [7.476, 6.027, 16.388], [8.822, 3.161, 22.424], [5.057, 1.298, 20.858], [5.129, 0.314, 11.382], [10.236, 8.41, 22.905], [7.574, 3.162, 24.01], [4.54, 3.187, 18.717], [4.681, 9.554, 16.848], [1.18, 8.41, 24.43], [4.986, 8.414, 22.905], [6.101, 10.163, 22.62], [7.579, 4.185, 20.094], [3.13, 6.455, 16.863], [3.149, 4.541, 16.845], [1.179, 1.412, 24.432], [8.821, 6.665, 22.423], [8.047, 9.367, 19.84], [9.221, 10.076, 15.017], [2.501, 3.663, 18.772], [3.62, 4.915, 24.381], [8.12, 5.996, 20.489], [0.85, 6.658, 22.62], [2.925, 5.663, 19.123], [4.427, 10.23, 18.865], [10.392, 8.369, 20.713], [6.245, 10.22, 19.934], [9.73, 4.353, 15.202], [0.852, 3.162, 22.619], [3.571, 10.161, 22.422], [9.189, 6.603, 18.896], [10.237, 4.91, 22.906], [5.104, 5.034, 20.738], [2.539, 2.169, 17.359], [7.444, 1.223, 17.314], [1.416, 10.547, 19.755], [8.871, 1.415, 24.381], [2.323, 10.16, 24.006], [9.918, 10.19, 19.631], [6.642, 6.86, 19.265], [6.936, 3.233, 17.186], [10.237, 1.412, 22.906], [6.429, 1.412, 24.435], [7.573, 6.663, 24.008], [5.845, 3.119, 20.213], [3.621, 8.412, 24.38], [4.484, 6.807, 19.872], [3.621, 1.414, 24.374], [5.384, 0.977, 16.516], [8.868, 4.913, 24.378], [4.986, 4.913, 22.906], [6.891, 1.59, 19.248], [8.872, 8.413, 24.381], [8.821, 10.164, 22.424], [4.408, 2.697, 16.659], [6.1, 3.162, 22.621], [3.572, 6.662, 22.423], [6.43, 8.415, 24.432], [1.682, 4.774, 14.667], [0.848, 10.161, 22.62], [1.296, 7.105, 17.465], [4.989, 1.412, 22.904], [7.575, 10.162, 24.01], [6.1, 6.664, 22.618], [4.561, 7.455, 17.823], [5.086, 8.583, 20.769], [0.289, 1.695, 15.172], [9.787, 1.387, 20.769], [10.037, 5.11, 20.75], [2.706, 0.381, 12.59], [2.624, 9.288, 17.215], [10.686, 5.365, 13.497], [3.949, 4.076, 13.729], [1.916, 5.282, 12.104], [3.075, 2.695, 15.018], [7.733, 7.693, 17.663], [6.988, 7.653, 13.954], [3.594, 6.82, 14.959], [7.567, 4.177, 15.467], [10.159, 3.686, 12.469], [6.653, 9.766, 17.856], [7.326, 9.469, 12.987], [8.143, 1.839, 15.456], [1.531, 9.464, 10.708], [9.881, 3.026, 19.547], [2.582, 8.273, 12.918], [0.796, 6.822, 19.71], [6.75, 9.439, 11.045]]}, "run_times": ["melt and quench of 2 cells with the learned potential PET-MAD, 64 runs (168 atoms): 2,073 to 5,626 s each on 4 vCPUs (AMD EPYC, Intel Xeon).", "r²SCAN relaxation, 128 runs (168 atoms): 518 to 2,267 s each on 16 vCPUs (AMD EPYC, Intel Xeon).", "HSE06 single point, 4 runs (168 atoms): 678 to 897 s each on 16 vCPUs (AMD EPYC)."]}